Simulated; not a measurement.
{"formula": "CaLa2Pd3", "space_group": "P4/mmm", "property": "optical response and colour of a metal", "method": {"name": "r²SCAN", "program": "dft", "known_error": "In our tests on 21 metals, its reflectance near 633 nm missed the measured one by 4 percentage points in the median, but by 19 to 28 in copper, TiN and AuAl₂, and in an earlier test by 38 in VN."}, "notes": ["The spectrum is that of independent particles, without local fields or spin–orbit coupling. The free electrons' damping isn't calculated, but taken as 0.1 eV. The transitions between bands are smeared by 0.1 eV, and their lifetimes, which would smooth peaks and dips, are left out.", "A reflectance is a flat surface's at normal incidence, and the colour is that of its mirror reflection in daylight. They and ε are means over polarisations. The film is free-standing and has that mean ε, and the sunlight is AM1.5G. The sphere is far smaller than the wavelength, and a value for a range is a mean over photon energy.", "r²SCAN misplaces the f levels of La, so the transitions from or to them are unreliable.", "The lowest plasmon is taken as the first energy at which ε₁ rises through zero with an ε₂ under 2, or under 5 if that zero is sharp. The strongest peak of energy loss can lie far higher. Over 8 eV ε₁ often grazes zero, so the plasmon can be many eV wide, and another zero could have counted. Its energy hasn't been tested against measurement."], "structure": {"cell": {"a": 3.627, "c": 10.854}, "sites": [["Ca", "1a", 0, 0, 0], ["La", "2g", 0, 0, 0.3279], ["Pd", "1d", 0.5, 0.5, 0.5], ["Pd", "2h", 0.5, 0.5, 0.1685]], "relaxed_in": "r²SCAN", "starting_structure": "a calculated one from the Alexandria database"}, "values": {"unscreened_plasma_energy_of_free_electrons_eV": 4.68, "least_unscreened_plasma_energy_over_polarisations_eV": 4.6, "polarisation_of_plasmon_and_onset": "none, as they are those of the mean ε", "lowest_plasmon_eV": 10.8, "interband_onset_eV": null, "reflectance_percent": {"450 nm": 46, "550 nm": 52, "633 nm": 54, "650 nm": 54}, "permittivity_at_633_nm": {"ε1": -2.4, "ε2": 17}, "interband_ε2": {"0.5 eV": 34, "0.75 eV": 13, "1 eV": 11, "1.25 eV": 16, "1.5 eV": 19, "2 eV": 16, "3 eV": 8.0, "5 eV": 8.5}, "plasmonic_quality_−ε1/ε2_at_633_nm": 0.15, "colour_CIELAB": {"L*": 77, "a*": -2, "b*": 6, "C*": 7}, "sunlight_absorbed_by_an_opaque_piece_percent": 45, "daylight_through_a_10_nm_film_percent": 30, "width_of_hyperbolic_range_eV": 0.0, "absorption_of_a_small_sphere_in_water_um2_per_um3": {"400 to 700 nm": 23, "700 to 1350 nm": 7.8}, "mean_interband_ε2_from_800_to_2500_nm": 16}, "ground_state": {"method": "r²SCAN", "program": "dft", "energy_above_hull_meV_per_atom": 58, "magnetic_order": "none"}, "notes_on_the_results": {"notes": ["The free electrons' plasma energy is 4.68 eV (4.7 across c and 4.6 along c). The mean ε₁ first rises through zero at 1.17 eV, but with an ε₂ of 15 that is too damped to count as a plasmon. The lowest zero that is sharp, or has little loss, is the plasmon at 10.80 eV.", "Up to 8 eV, the mean ε₂ of the transitions between bands has local peaks of 20 at 1.6 eV and 9.1 at 5.2 eV. It is already over 1 at 0.3 eV, the lowest energy that is looked at, so no onset is given. A clear window, in which it stays under 1 just above the plasmon, is looked for only where the plasmon lies under 5 eV.", "At 633 nm, depending on the polarisation, it reflects 53% across c and 55% along c, a contrast of 2 points.", "The absorption of a small sphere of it in water has no strong, clear peak between 0.5 and 5 eV, but rises to 51 μm² per μm³ by 5 eV. The sphere's plasmon needs ε₁ near −3.5 and a small ε₂.", "From 3.11 eV to 3.55 eV, ε₁ is negative for one polarisation and positive for another, and that is the widest of several such stretches. But to count as hyperbolic it has to be larger in size than ε₂ in both, and no such range is 0.05 eV wide. Within that stretch it comes nearest at 3.28 eV, where ε is 0.81 + 8.5i across c and −0.25 + 9.0i along c."]}, "run_times": {"this_property": ["r²SCAN single point with independent-particle optics (6 atoms, 432 k-points, 131 bands, k·p interpolation between the k-points): 91 s on 4 vCPUs (AMD EPYC)."]}}